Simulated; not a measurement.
{"formula": "Ca2TiSn2O8", "space_group": "C2/m", "property": "spin–orbit splittings at the band edges", "method": {"name": "r²SCAN with spin–orbit coupling", "program": "dft", "known_error": "In our tests on 11 semiconductors with no atom heavier than tellurium, r²SCAN's split-off energies were typically 5% under the measured ones (in Carrier and Wei, arXiv:cond-mat/0403409), while its gaps are usually too narrow, and its spin splittings have had only one test against measurement (Sakano et al., arXiv:1205.3005)."}, "notes": ["The bands, and so the gap, were made self-consistent with spin–orbit coupling, with no atom moved.", "The crystal has an inversion, which with time reversal keeps every level twofold, so no band's spins are split.", "Coordinates of k are in the reciprocal axes of the conventional cell.", "The remaining notes are on the crystal's structure and ground state.", "In a wide-gap oxide of Ti, V, Nb, Ta, Mo or W, the gap in r²SCAN is typically 0 to 15% below the measured edge of absorption, by our tests."], "structure": {"cell": {"a": 11.23, "b": 6.349, "c": 5.152, "beta": 109.79}, "sites": [["Ca", "4i", 0.2783, 0, 0.8528], ["Ti", "2a", 0, 0, 0], ["Sn", "4h", 0, 0.2609, 0.5], ["O", "4i", 0.1, 0, 0.4041], ["O", "4i", 0.3892, 0, 0.5514], ["O", "8j", 0.1064, 0.2138, 0.9076]], "relaxed_in": "r²SCAN", "starting_structure": "a calculated one from the Open Quantum Materials Database"}, "values": {"r²SCAN_gap_without_the_coupling_eV": 3.05, "r²SCAN_gap_with_the_coupling_eV": 3.05, "valence_top_at": "near k = (1, 0.17, 0)", "conduction_bottom_at": "Γ", "valence_spin_splitting_meV": 0, "valence_spin_splitting_coefficient_α_eV_Å": 0, "conduction_spin_splitting_meV": 0, "conduction_spin_splitting_coefficient_α_eV_Å": 0}, "ground_state": {"method": "r²SCAN", "program": "dft", "energy_above_hull_meV_per_atom": 63, "magnetic_order": "none"}, "notes_on_the_results": {"notes": ["Without the coupling, neither edge is a threefold level that lies clear of the other bands, so no split-off energy is given."]}, "run_times": {"this_property": ["r²SCAN+SOC single point with band energies (13 atoms, 60 k-points, with a search for the band edges over many further k-points): 17 s on 16 vCPUs (AMD EPYC)."]}}